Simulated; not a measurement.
{"formula": "Li3Sr2NbN4", "space_group": "Pnnm", "property": "relaxed structure and formation energy", "method": {"name": "r²SCAN", "program": "dft", "known_error": "On compounds other than oxides and halides in our tests, it missed measured formation enthalpies by 0.06 eV per atom and volumes by 1.6% on average. Its competing phases and elements may have used any of our builds. Put on one zero, their energies agreed within 0.13 meV per atom in nine of ten, but about one magnetic run in fifty ended in another state."}, "notes": ["A learned potential took the relaxation's first steps, and DFT finished it. No distortion of lower symmetry was looked for, except any that an order of spins or orbitals brings, so the crystal may be unstable against one.", "The hull is built from a list of measured and predicted phases of these elements, in the same method. Most of those were relaxed by a learned potential and then loosely by DFT, which in a few left the potential's cell as it was.", "In our tests the cohesive energies of 22 transition metals missed by 0.4 eV per atom on average, and a compound carries its elements' errors in proportion.", "A label such as Li1 counts that element's sites, in the structure's order.", "The formation energy is relative to bcc Li, fcc Sr (ferromagnetic in r²SCAN, unlike the real metal; the moments lower that metal by about 8 meV per Sr atom), bcc Nb and N₂ molecules.", "Our list of phases has no other structure of this formula, so none was compared.", "The gap in r²SCAN is typically 20 to 30% too narrow, by our tests."], "values": {"formation_energy_eV_per_atom": -1.043, "energy_above_hull_meV_per_atom": 0, "cohesive_energy_eV_per_atom": 4.43, "band_gap_eV": 2.54, "gap_is_direct": true, "least_direct_gap_eV": 2.54, "density_g_per_cm3": 4.22, "volume_Å3_per_atom": 13.59, "magnetic_order": "none", "dimensions_of_bonding": 3, "is_polar": false, "nearest_neighbours_Å": {"Nb–N": 1.95, "Li–N": 2.05, "Sr–N": 2.6}, "neighbours": {"Li1": "4 N (2 at 2.05, 1 at 2.11 and 1 at 2.50 Å) and 2 Li at 2.37 Å [LiN₄ tetrahedron, uneven bonds, angles 92 to 129°]", "Li2": "4 N at 2.07 to 2.32 Å [LiN₄ tetrahedron, uneven bonds, angles 90 to 123°]", "Sr1": "6 N (2 at 2.60, 2 at 2.64 and 2 at 2.76 Å)", "Sr2": "6 N at 2.68 to 2.95 Å and 5 Li (2 at 2.95, 1 at 2.98 and 2 at 3.00 Å) [SrN₆ octahedron, uneven bonds, angles 68 to 105°]", "Nb": "4 N (1 at 1.95, 2 at 1.96 and 1 at 1.99 Å) [NbN₄ tetrahedron, angles 106 to 116°]", "N1 and N3": "1 Nb at 1.96 to 1.99 Å, 3 Li at 2.05 to 2.17 Å and 3 Sr at 2.64 to 2.95 Å", "N2": "1 Nb at 1.95 Å, 3 Li (2 at 2.32 and 1 at 2.50 Å) and 3 Sr (2 at 2.60 and 1 at 2.68 Å)"}, "shortest_distances_of_other_pairs_Å": {"Li–Nb": 2.64, "Sr–Nb": 3.32, "Sr–Sr": 3.35}, "lowest_mixture_of_other_formulas": [{"formula": "Li7NbN4", "space_group": "Pa-3", "share_of_atoms": 0.514, "formation_energy_eV_per_atom": -0.898}, {"formula": "Sr5NbN5", "space_group": "Pbcm", "share_of_atoms": 0.314, "formation_energy_eV_per_atom": -1.095, "structure_is_from": "the Materials Project"}, {"formula": "Sr2NbN3", "space_group": "C2/c", "share_of_atoms": 0.171, "formation_energy_eV_per_atom": -1.292, "structure_is_from": "the Materials Project"}], "energy_above_that_mixture_meV_per_atom": -16}, "structure": {"cell": {"a": 8.688, "b": 8.96, "c": 6.982}, "sites": [["Li", "4g", 0.2036, 0.4208, 0], ["Li", "8h", 0.0198, 0.3658, 0.2397], ["Sr", "4e", 0, 0, 0.2602], ["Sr", "4g", 0.2403, 0.7518, 0], ["Nb", "4g", 0.2864, 0.1368, 0], ["N", "4g", 0.0743, 0.2211, 0], ["N", "4g", 0.4538, 0.2822, 0], ["N", "8h", 0.1975, 0.5189, 0.2649]], "relaxed_in": "r²SCAN", "before_relaxation": {"source": "a calculated one from the Materials Project", "space_group": "Pnnm", "cell": {"a": 8.748, "b": 9.034, "c": 7.056}, "sites": [["Li", "4g", 0.2053, 0.4218, 0], ["Li", "8h", 0.0178, 0.3654, 0.2375], ["Sr", "4e", 0, 0, 0.2595], ["Sr", "4g", 0.2433, 0.7543, 0], ["Nb", "4g", 0.2855, 0.1377, 0], ["N", "4g", 0.0721, 0.2211, 0], ["N", "4g", 0.4533, 0.2844, 0], ["N", "8h", 0.198, 0.5189, 0.2652]]}}, "notes_on_the_results": {"notes": ["Through its 4 N, each Li shares edges with 2 Li, 3 Sr and 1 Nb, and corners with 4 Li (Li–N–Li 99 to 120°), 6 Sr and 2 Nb. Through its 6 N, Sr1 shares edges with 4 Li, 6 Sr and 2 Nb, and corners with 10 Li and 2 Nb. Through its 6 N, Sr2 shares edges with 5 Li, 4 Sr and 1 Nb, and corners with 8 Li, 4 Sr (Sr–N–Sr 161°) and 4 Nb. Through its 4 N, Nb shares edges with 3 Li and 3 Sr, and corners with 6 Li and 6 Sr.", "The relaxed crystal is itself among the listed phases, one from the Materials Project, and the Materials Project or the COD lists a sample in its space group.", "No moments survive from a start with parallel spins.", "The band gap is direct, at a point near k = (0.37, 0, 0). Here k is in the reciprocal axes of the conventional cell."]}, "run_times": {"relaxation_and_ground_state": ["The learned potential PET-MAD, first guess at the structure, which DFT may not use (40 atoms): 11 s on 4 vCPUs (AMD EPYC).", "r²SCAN single point (40 atoms, 16 k-points, spin-polarised): 35 s on 4 vCPUs (AMD EPYC).", "r²SCAN single point (40 atoms, 72 k-points): 17 s on 16 vCPUs (AMD EPYC).", "r²SCAN relaxation (40 atoms, 16 k-points, 5 steps): 13 s on 16 vCPUs (AMD EPYC).", "r²SCAN single point with band energies, 3 runs (40 atoms, 16 k-points): from 13 s (bands at 17 k-points) to 22 s (bands at 40 k-points) on 16 vCPUs (AMD EPYC), summing to 48 s.", "Together these used 24 vCPU-minutes."]}}